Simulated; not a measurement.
{"defect": "a vacancy of As", "passivant": "H", "place": "2.0 Å into the InAs from interface 1, the upper cation-terminated (001) face of InAs under Al₂O₃", "stack": "Al₂O₃ on In-terminated InAs(001)", "series": ["the passivants of one As vacancy (at As78, a vacancy of As) in a stack of Al₂O₃ on In-terminated InAs(001), by the passivant"], "model": "The clean cell has 256 atoms and is 12.2 × 12.2 Å in the plane. It repeats 16 Å of InAs and 13 Å of amorphous Al₂O₃, with no vacuum. The cell is a periodic stack of 16 Å of InAs(001), at its own r²SCAN lattice in the plane, and 13 Å of amorphous Al₂O₃, of about 3.2 g/cm³. The channel's two faces have 34 In–O and 2 In–H bonds. The film has just enough oxygen to close every shell. The learned potentials NEP89 and PET-MAD melted the film and cooled it over about 140 ps, with restraints that kept the faces' chosen bonds, the layers and a small dipole, and kept it from crystallising. It was chosen from several such quenches for a clean gap and a weak field in the channel, in r²SCAN. r²SCAN made and undid 24 defects in it, to let it settle, and relaxed its atoms and its period. A real interface has many local structures, and this is only one model.", "method": "Plane-wave PAW DFT in our DFT code, with waves that fade out about a cutoff of 510 eV and end at 561, the one k-point (¼, ¼, ¼) and 0.01 eV of Gaussian smearing. The meta-GGA r²SCAN and the screened hybrid HSE06 each relaxed all the atoms, at a fixed lattice. The learned potential PET-MAD, which knows no charge, relaxed 74 starts of the bare defect and 88 with the passivant, and proposed their forms. Rough neutral single points, and then the relaxed states' orbitals, suggested which charges could be stable with the Fermi level between about -1.6 and 2.5 eV on HSE06's scale below. No charge past ±4 was tried, nor past ±2 in a cell that differs from the clean one only by an O atom or an added H. r²SCAN relaxed the likeliest forms, and any that were built by rule, with the charge +3, +2, +1, 0, −1, −2, −3 or −4 when bare and +4, +3, +2, +1, 0, −1, −2, −3 or −4 with the passivant. In each charge that the bare defect or the passivated one held, it also relaxed any new form among the lowest two that another learned potential found from those forms and 32 or more distortions. For the bare and the passivated defect that search had two rounds, whose starts and forms are counted together, repeats included. The second had more and other distortions, and handed up to twice as many forms to r²SCAN. At the last, a form in which the passivant had left the vacancy also counted if its charge lay at either of them. Where the passivant lay over 1.2 Å above or below the vacancy, and the fitted dipole put the charge towards that, the model of the images was centred where that dipole was least, of five points from one to the other. At the last, one or more charges were also relaxed from the next charge's atoms. After that, each cell was started from the other's stable states, with the passivant taken out or put in as ions. In the end, in the model of the images, one Gaussian and its dipole were replaced, unless that gave a lower energy, by three Gaussian charges of either sign, at the defect's centre and 4 Å above and below it, which add up to its own and are fitted to the far atoms' potential. The forms were then ranked again. HSE06 relaxed the lowest of them, and further starts. Each charge's lowest state was then solved again with a free spin and a search for lower electronic states. A charge counts only if it stays at the defect, and its periodic images are removed by this study's own solution of Komsa and Pasquarello's model for layered dielectrics. The single points are only of the charges that HSE06 holds. So small a cell can't show a shallow level. A layer's band edges are calculated apart, in the same functional on a k-mesh, and lined up by the potential at its inner atoms. They are the bulk material's, and lack a thin layer's confinement, though a monolayer's are those of the lone sheet. A crystal's have r²SCAN's shift from spin–orbit coupling, which nothing else has, and a glass's lie in the tails of its bands. No energy has vibrations or temperature.", "known_errors": "Against 10 measured activation energies of H₂'s reaction with dangling bonds and of the H's loss, with zero-point terms, HSE06 was 0.35 eV off on average (16% of their size). That missed our marks, but beat predicting no change between like cases. The others' mean misses were: HISS 0.36 eV (17%), r²SCAN 0.39 eV (18%). At the Si and Ge of a channel, its barriers counted from H₂ in the gas were on average 0.33 eV too low (21%), and its energies to free an H atom 0.48 eV too high (18%). Some of the measured barriers count from H₂ dissolved in the oxide, which could move that first error by 0.1 eV (6%) either way. Those are all in Si, SiGe, SiC or SiO₂, and no other material's, passivant's or step's energy was checked. r²SCAN's anharmonic X–H stretches were on average 2.6% from 12 measured ones, some of them on free surfaces. That failed our check, as it did no better between like cases than predicting no change. Against 10 measured levels of dangling bonds at Si and SiC under SiO₂, HSE06 was 0.58 eV off on average (28% of the gap). That failed our check, as it did no better between like cases than predicting no change. On Si its +1/0 levels were on average 0.31 eV too low (28%), and its 0/−1 levels 0.13 eV too high (12%). On SiC those of a C adatom over a second-layer C, which may not be the measured centre, were 2.01 eV too high (62%). Against 46 measured levels of main-group defects in bulk crystals, placed in the middle of such stacks' channels, HSE06 gave a value for 43, and was 0.13 eV off on average (7% of the gap). That missed our marks, but beat predicting no change between like cases. Against 24 measured levels of transition metals placed likewise, HSE06 was 0.18 eV off on average (13% of the gap). That passed our check. Against 9 measured levels in insulators, which are less surely assigned, HSE06 gave a value for 7, and was 0.54 eV off on average (8% of the insulator's calculated gap), mostly too low. That missed our marks, but beat predicting no change between like cases. Against 36 measured valence offsets at insulators, HSE06 was 0.73 eV off on average (36% of their size), mostly too low. That missed our marks, but beat predicting no change between like cases. HSE06's isotropic hyperfine couplings were a median of 22% from 9 measured ones. That missed our marks, but beat predicting no change between like cases. This stack's HSE06 barrier for holes from InAs into amorphous Al₂O₃, as a mean over its interfaces, is 0.59 eV (22%) under the median of 2 laboratories' measurements. This stack's HSE06 barrier for electrons from the valence edge of InAs into amorphous Al₂O₃, as a mean over its interfaces, is 0.10 eV (3%) under the median of 2 laboratories' measurements. A 4×4 k-mesh moved r²SCAN's formation energies of seven defects by up to 0.03 eV (about 1%) in a stack on Si that is 12 Å wide, and a Si vacancy's by 0.18 eV (about 5%) in one of 11 Å. The search for forms had one round unless the method says two, and it can miss a lower one, above all in a glass. After one round, a harder search put some charge over 0.1 eV lower in r²SCAN in 18 of 70 random defects, by 0.55 eV on average (19% of those formation energies) and up to 1.3. After two, a third round did so in 8 of 50 others, by 0.47 eV on average (23% of those formation energies) and up to 1.0. A state with fewer than two unpaired electrons had our DFT code's light search for lower electronic states, and its standard one lowered none of 180 such states. In 139 defects, VASP's r²SCAN levels on the same structures differed by 0.02 eV on average (0.8% of the first layer's HSE06 gap). In 73 cases drawn at random, a wider search from another seed found a passivated form over 0.1 eV lower in r²SCAN for 21, by up to 3.44 eV (74% of its binding energy). In 69 cases, VASP's r²SCAN binding energy on the same structures differed by 0.03 eV on average (0.5%).", "notes": ["In HSE06's charge +3 the passivant has left the vacancy's neighbours, and bonds only to O89. That charge's energies and levels are those of the open vacancy with the passivant beside it.", "In HSE06's charge +2 the passivant has left the vacancy's neighbours, and bonds only to O89. That charge's energies and levels are those of the open vacancy with the passivant beside it.", "In HSE06's charge +1 the passivant has left the vacancy's neighbours, and bonds only to O97. That charge's energies and levels are those of the open vacancy with the passivant beside it.", "In HSE06's charge 0 the passivant has left the vacancy's neighbours, and bonds only to O97. That charge's energies and levels are those of the open vacancy with the passivant beside it.", "In HSE06's charge −1 the passivant has left the vacancy's neighbours, and bonds only to O97. That charge's energies and levels are those of the open vacancy with the passivant beside it.", "In HSE06's charge −2 the passivant has left the vacancy's neighbours, and bonds only to O97. That charge's energies and levels are those of the open vacancy with the passivant beside it.", "The lone interstitial: In HSE06's charge +1 it brings the new bond As46–H257.", "At a level outside the gap of InAs, one of the two charges would in time give its carrier to those bands. It stays at the defect here, since this thin cell's gap is wider or its own atoms hold it.", "Bare: In r²SCAN charge +1 lies 0.87 eV lower, by its relaxation alone, once the defect has moved to a site nearby, which isn't counted here.", "Bare: In HSE06 charge +2 lies 0.71 eV lower, by its relaxation alone, once the defect has moved to a site nearby, which isn't counted here.", "Bare: In HSE06 these atoms have left their sites in the clean stack, by up to 3.2 Å: in charge +3, +2, +1 and 0, As79; in charge −1, As79 and In86; in charge −2 and −3, In86. The energies and levels of such a charge include that rearrangement.", "Bare: In charge −2 the atoms ended in different forms in HSE06 and r²SCAN, so part of their difference is one of structure.", "Bare: In HSE06's charge +1 and 0 the stack has rebonded well beyond the defect, and an atom over 5 Å away has moved by over 1 Å. Its energy and levels include that rearrangement.", "Bare: In HSE06's charge +3, +2, +1, 0 and −1 one of the stack's own H atoms has left its bond (In88–H100), which makes another defect. Its energy and levels include that reaction.", "With the passivant: In HSE06 these atoms have left their sites in the clean stack, by up to 3.1 Å: in charge +3 and +2, As79; in charge +1, 0, −1 and −2, In86. The energies and levels of such a charge include that rearrangement.", "With the passivant: In HSE06's charge +3, +2, +1 and 0 the stack has rebonded well beyond the defect, and an atom over 5 Å away has moved by over 1 Å. Its energy and levels include that rearrangement.", "With the passivant: In charge +3 it lies 0.7 Å into the amorphous Al₂O₃ from interface 1, the upper cation-terminated (001) face of InAs under Al₂O₃.", "With the passivant: In charge +2 it lies 0.7 Å into the amorphous Al₂O₃ from interface 1, the upper cation-terminated (001) face of InAs under Al₂O₃.", "With the passivant: In charge +1 it lies 0.8 Å into the InAs from interface 1, the upper cation-terminated (001) face of InAs under Al₂O₃.", "With the passivant: In charge 0 it lies 0.8 Å into the InAs from interface 1, the upper cation-terminated (001) face of InAs under Al₂O₃.", "With the passivant: In charge −1 it lies 0.8 Å into the InAs from interface 1, the upper cation-terminated (001) face of InAs under Al₂O₃.", "With the passivant: In charge −2 it lies 0.8 Å into the InAs from interface 1, the upper cation-terminated (001) face of InAs under Al₂O₃.", "Bare: In a separate study, in a cell of twice the area, charge 0 didn't stay at the defect or gave no result, so it may be bound only by the small cell.", "With the passivant: In HSE06's charge +3 and +2 the vacancy isn't open. As in the bare +2 and +1, As79 has moved to about 1.5 Å from the vacant site and bonded to two of its In, and the stack's own H100 has bonded to In71."], "conventions": "Edges, levels and orbitals count from each functional's own valence edge of InAs, where that layer comes nearest to the bare defect, though a lone interstitial inside that layer counts from the edge at its own place. A built-in field makes that edge vary with depth, which moves any energy that changes the charge. A binding energy is what it takes to remove the passivant, and a reaction energy is negative where passivation gives energy off. An energy at an edge or at mid-gap has the Fermi level there in InAs, and each defect in its lowest held charge. Atoms keep their numbers in the clean stack, added ones follow those, and z runs across the layers. Each near atom is at its periodic image nearest the defect, so a bond may cross the cell's edge. An IAO charge is an atom's charge in our DFT code's intrinsic atomic orbitals.", "band_edges_eV": {"HSE06": {"InAs": {"valence": 0.0, "conduction": 0.25}, "amorphous Al₂O₃": {"valence": -2.35, "conduction": 3.09}}, "HISS": {"InAs": {"valence": 0.0, "conduction": 0.55}, "amorphous Al₂O₃": {"valence": -2.86, "conduction": 3.65}}, "TASK": {"InAs": {"valence": 0.0, "conduction": 0.57}, "amorphous Al₂O₃": {"valence": -1.87, "conduction": 4.25}}, "r²SCAN": {"InAs": {"valence": 0.0, "conduction": -0.02}, "amorphous Al₂O₃": {"valence": -1.74, "conduction": 2.63}}}, "binding_energy_eV": {"against a free H atom": {"with both in charge +3": {"HSE06": 3.09, "HISS": 2.99}, "with both in charge +2": {"HSE06": 3.41, "HISS": 3.42, "r²SCAN": 3.35}, "with both in charge 0": {"HSE06": 3.16, "HISS": 3.26, "r²SCAN": 3.1}, "with both in charge −1": {"HSE06": 2.99, "HISS": 3.17, "r²SCAN": 3.0}, "with both in charge −2": {"HSE06": 3.9, "HISS": 3.92, "r²SCAN": 3.94}, "at the valence edge": {"HSE06": 3.15, "HISS": 2.99, "r²SCAN": 3.17}, "at mid-gap": {"HSE06": 3.27, "HISS": 3.24, "r²SCAN": 3.17}, "at the conduction edge": {"HSE06": 3.15, "HISS": 2.97, "r²SCAN": 3.17}}, "against interstitial H, as found at one place 7.0 Å into the InAs": {"at the valence edge, where HSE06 gives that the charge +1": {"HSE06": 1.38}, "at mid-gap, where HSE06 gives that the charge +1": {"HSE06": 1.62}}}, "reaction_energy_at_mid-gap_eV": {"exchanging atoms with H₂ molecules": {"HSE06": -1.01, "r²SCAN": -0.83}}, "effect on the gap of InAs": {"bare, it has a deep level in the gap; with the passivant, it has the charge +2 across the gap, as a fixed charge or an ionised donor, but in charge +2 the passivant has left the vacancy": ["HSE06", "TASK"], "bare, it has a deep level in the gap; with the passivant, it has a deep level in the gap, but in charge +3 and +2 the passivant has left the vacancy": ["HISS"]}, "lowest_held_charges_as_the_Fermi_level_rises_through_that_gap": {"bare": {"HSE06": ["+3", "+1"], "HISS": ["+3", "+1"], "TASK": ["+3", "+1"], "r²SCAN": ["+1"]}, "passivated": {"HSE06": ["+2"], "HISS": ["+3", "+2"], "TASK": ["+2"], "r²SCAN": ["+2"]}}, "charge_transition_levels_eV": {"bare": {"+3/+2, which are never the lowest together in HSE06": {"HSE06": 0.26, "HISS": 0.45, "TASK": 0.14}, "+3/+1": {"HSE06": 0.13, "HISS": 0.28, "TASK": 0.02}, "+2/+1, which are never the lowest together in HSE06": {"HSE06": -0.01, "HISS": 0.1, "TASK": -0.1, "r²SCAN": -0.18}, "0/−1, which are never the lowest together in HSE06": {"HISS": 1.38, "TASK": 0.75}, "−1/−2, which are never the lowest together in HSE06": {"HSE06": 1.71, "HISS": 1.77, "TASK": 1.65}, "−1/−3": {"HSE06": 1.46, "HISS": 1.67, "r²SCAN": 1.19}, "−2/−3, which are never the lowest together in HSE06": {"r²SCAN": 0.81}}, "passivated": {"+3/+2": {"HISS": 0.02, "TASK": -0.18, "r²SCAN": -0.2}, "−1/−2, which are never the lowest together in HSE06": {"TASK": 0.82, "r²SCAN": 0.63}}}, "agreement_of_the_functionals": {"spread_of_the_binding_energy_at_mid-gap": "0.10 eV, or 3% of HSE06's binding energy", "all_give_the_reaction_with_the_elements_one_sign": true}, "bare_at_mid-gap_in_HSE06": [{"charge": "+3", "net_spin_moment_mu_B": 0, "atoms": [{"atom": "In86", "bonds_angstrom": {"O97": 2.097, "O98": 2.101, "As79": 2.638, "As77": 2.651}, "bond_angles_degrees": [95.1, 96.8, 104.1, 109.1, 117.2, 126.4], "iao_charge": 0.83, "iao_charge_in_the_clean_stack": 0.82}, {"atom": "In70", "bonds_angstrom": {"As64": 2.559, "As61": 2.576, "As79": 2.579}, "bond_angles_degrees": [117.9, 120.4, 121.8], "iao_charge": 0.41, "iao_charge_in_the_clean_stack": 0.26}, {"atom": "In65", "bonds_angstrom": {"As57": 2.578, "As62": 2.58, "As73": 2.594}, "bond_angles_degrees": [114.0, 119.6, 120.4], "iao_charge": 0.4, "iao_charge_in_the_clean_stack": 0.28}, {"atom": "In81", "bonds_angstrom": {"O91": 2.127, "O93": 2.152, "O215": 2.41, "As79": 2.672, "As75": 2.68}, "iao_charge": 0.93, "iao_charge_in_the_clean_stack": 0.87}, {"atom": "In71", "bonds_angstrom": {"H100": 1.867, "As76": 2.647, "As63": 2.674, "As60": 2.698}, "bond_angles_degrees": [103.1, 104.9, 110.0, 110.7, 111.9, 115.7], "iao_charge": 0.3, "iao_charge_in_the_clean_stack": 0.28}, {"atom": "As79", "bonds_angstrom": {"In70": 2.579, "In86": 2.638, "In81": 2.672, "In88": 2.742}, "bond_angles_degrees": [78.9, 92.2, 111.4, 114.8, 124.4, 129.1], "iao_charge": -0.31, "iao_charge_in_the_clean_stack": -0.28}, {"atom": "In85", "bonds_angstrom": {"O92": 2.142, "O252": 2.146, "O97": 2.159, "As74": 2.608}, "bond_angles_degrees": [73.2, 90.4, 94.8, 118.1, 135.2, 146.5], "iao_charge_in_the_clean_stack": 0.93}, {"atom": "In84", "bonds_angstrom": {"O92": 2.17, "O96": 2.264, "As75": 2.585, "As76": 2.691}, "bond_angles_degrees": [86.8, 94.8, 95.5, 117.3, 122.8, 135.9], "iao_charge": 0.78}], "distances_across_the_defect_angstrom": {"In86–In70": 4.31, "In70–In65": 4.42, "In86–In81": 4.47, "In70–In81": 4.74, "In86–In65": 5.21, "In65–In81": 5.26}, "new_bonds_angstrom": {"In71–H100": 1.87, "As79–In81": 2.67, "As79–In86": 2.64, "In81–O215": 2.41, "In87–O228": 2.22, "Al116–O129": 1.93, "Al134–O172": 2.14, "Al136–O189": 1.86, "O137–Al200": 2.07, "O180–Al240": 2.08}, "broken_bonds_angstrom": {"In71–As79": 5.59, "As79–In85": 4.79, "In84–O167": 3.04, "In88–H100": 2.41, "O98–Al214": 2.95, "O129–Al232": 3.0, "Al136–O256": 2.9, "Al179–O189": 2.85}, "largest_move_of_a_host_atom_angstrom": {"within 5 Å": 3.18, "beyond": 0.93}, "localised_orbitals": [{"eV": 1.23, "spin": "both", "filling": 0.0, "share_on_the_near_atoms": 0.41, "largest_shares": {"In70": 0.12, "In65": 0.09, "As79": 0.05, "As57": 0.02}}], "included_correction_for_periodic_images_eV": 0.7}], "passivated_in_HSE06": [{"charge": "+3", "net_spin_moment_mu_B": 1, "atoms": [{"atom": "H257", "bonds_angstrom": {"O89": 0.976}, "iao_charge": 0.4}, {"atom": "In71", "bonds_angstrom": {"H100": 1.956, "As63": 2.657, "As76": 2.661, "As60": 2.698}, "bond_angles_degrees": [101.1, 104.6, 107.5, 111.7, 112.6, 119.0], "iao_charge": 0.34, "iao_charge_in_the_clean_stack": 0.28}, {"atom": "As79", "bonds_angstrom": {"In70": 2.583, "In86": 2.619, "In81": 2.629, "In88": 2.704}, "bond_angles_degrees": [82.1, 103.1, 106.5, 116.5, 120.1, 127.7], "iao_charge": -0.27, "iao_charge_in_the_clean_stack": -0.28}, {"atom": "In85", "bonds_angstrom": {"O92": 2.151, "O252": 2.162, "O97": 2.175, "As74": 2.605}, "bond_angles_degrees": [72.4, 89.0, 93.9, 118.9, 137.4, 147.2], "iao_charge": 1.07, "iao_charge_in_the_clean_stack": 0.93}, {"atom": "In84", "bonds_angstrom": {"O92": 2.163, "O96": 2.284, "As75": 2.573, "As76": 2.7}, "bond_angles_degrees": [87.6, 94.3, 96.1, 118.1, 123.3, 133.9], "iao_charge": 0.76}, {"atom": "O167", "bonds_angstrom": {"Al185": 1.718, "Al192": 1.759}, "bond_angles_degrees": [167.4], "iao_charge": -0.93, "iao_charge_in_the_clean_stack": -0.9}, {"atom": "O98", "bonds_angstrom": {"Al134": 1.803, "Al136": 1.85, "In86": 2.169}, "bond_angles_degrees": [100.0, 114.8, 133.8], "iao_charge": -0.87, "iao_charge_in_the_clean_stack": -0.87}, {"atom": "Al214", "bonds_angstrom": {"O256": 1.712, "O97": 1.757, "O244": 1.759, "O252": 1.771}, "bond_angles_degrees": [93.2, 107.8, 110.1, 111.2, 111.8, 121.9], "iao_charge": 1.33, "iao_charge_in_the_clean_stack": 1.32}], "new_bonds_angstrom": {"In71–H100": 1.96, "As79–In81": 2.63, "As79–In86": 2.62, "In81–O215": 2.48, "In87–O228": 2.29, "Al116–O129": 1.94, "Al134–O172": 2.13, "Al136–O189": 1.88, "O137–Al200": 2.03, "O180–Al240": 2.13}, "broken_bonds_angstrom": {"In71–As79": 5.54, "As79–In85": 4.71, "In84–O167": 3.06, "O98–Al214": 3.11, "O129–Al232": 2.99, "Al136–O256": 2.72, "Al179–O189": 2.84}, "largest_move_of_a_host_atom_angstrom": {"within 5 Å": 3.09, "beyond": 2.71}, "hirshfeld_spins": {"In65": 0.23, "In70": 0.18, "As62": 0.09, "As57": 0.09}, "hyperfine_couplings_MHz": [{"atom": "In65", "isotope": "In-115", "isotropic": 672.0, "principal_values": [576.5, 593.2, 846.2]}, {"atom": "In88", "isotope": "In-115", "isotropic": 700.1, "principal_values": [690.7, 693.3, 716.5]}, {"atom": "In70", "isotope": "In-115", "isotropic": 314.0, "principal_values": [243.3, 246.0, 452.7]}, {"atom": "As79", "isotope": "As-75", "isotropic": 122.8, "principal_values": [99.3, 106.4, 162.6]}], "localised_orbitals": [{"eV": -0.45, "spin": "up", "filling": 1.0, "share_on_the_near_atoms": 0.37, "largest_shares": {"In65": 0.17, "In70": 0.13, "As62": 0.08, "As57": 0.08}}, {"eV": 0.24, "spin": "down", "filling": 0.0, "share_on_the_near_atoms": 0.38, "largest_shares": {"In65": 0.18, "In70": 0.13, "As62": 0.07, "As57": 0.07}}], "included_correction_for_periodic_images_eV": 0.58}, {"charge": "+2", "net_spin_moment_mu_B": 0, "atoms": [{"atom": "H257", "bonds_angstrom": {"O89": 0.974}, "iao_charge": 0.4}, {"atom": "In71", "bonds_angstrom": {"H100": 1.937, "As63": 2.656, "As76": 2.667, "As60": 2.697}, "bond_angles_degrees": [100.9, 104.6, 106.0, 112.0, 113.5, 119.6], "iao_charge": 0.34, "iao_charge_in_the_clean_stack": 0.28}, {"atom": "As79", "bonds_angstrom": {"In70": 2.589, "In86": 2.61, "In81": 2.616, "In88": 2.642}, "bond_angles_degrees": [83.7, 102.3, 109.8, 112.9, 115.8, 131.8], "iao_charge": -0.28, "iao_charge_in_the_clean_stack": -0.28}, {"atom": "In85", "bonds_angstrom": {"O92": 2.158, "O252": 2.167, "O97": 2.175, "As74": 2.602}, "bond_angles_degrees": [72.3, 88.7, 92.9, 120.0, 137.5, 147.0], "iao_charge_in_the_clean_stack": 0.93}, {"atom": "In84", "bonds_angstrom": {"O92": 2.162, "O96": 2.292, "As75": 2.571, "As76": 2.705}, "bond_angles_degrees": [87.8, 93.5, 96.8, 118.6, 123.5, 132.8], "iao_charge": 0.75}, {"atom": "O167", "bonds_angstrom": {"Al185": 1.719, "Al192": 1.754}, "bond_angles_degrees": [163.4], "iao_charge": -0.93, "iao_charge_in_the_clean_stack": -0.9}, {"atom": "O98", "bonds_angstrom": {"Al134": 1.798, "Al136": 1.842, "In86": 2.178}, "bond_angles_degrees": [100.6, 114.9, 134.1], "iao_charge": -0.87, "iao_charge_in_the_clean_stack": -0.87}, {"atom": "Al214", "bonds_angstrom": {"O256": 1.708, "O97": 1.754, "O244": 1.761, "O252": 1.772}, "bond_angles_degrees": [93.2, 107.6, 109.4, 111.3, 112.1, 122.5], "iao_charge": 1.32, "iao_charge_in_the_clean_stack": 1.32}], "new_bonds_angstrom": {"In65–In70": 2.85, "In71–H100": 1.94, "As79–In81": 2.62, "As79–In86": 2.61, "In87–O228": 2.32, "O89–H257": 0.97, "Al116–O129": 1.94, "Al134–O172": 2.17, "Al136–O189": 1.87, "O137–Al200": 2.05, "O180–Al240": 2.11}, "broken_bonds_angstrom": {"In71–As79": 5.45, "As79–In85": 4.62, "In84–O167": 3.1, "O98–Al214": 3.13, "O129–Al232": 3.0, "Al136–O256": 2.81, "Al179–O189": 2.84}, "largest_move_of_a_host_atom_angstrom": {"within 5 Å": 2.97, "beyond": 2.67}, "included_correction_for_periodic_images_eV": 0.3, "near_atoms_angstrom": {"In86": [1.11, 0.33, 0.29], "O97": [-0.59, -0.6, 1.04], "As77": [0.14, 2.4, -1.09], "Al214": [-0.51, -0.77, 2.79], "As79": [2.25, -1.85, -0.57], "In85": [-2.06, 0.7], "O98": [2.02, 0.96, 2.16], "In69": [-1.32, 0.95, -2.75], "As74": [-3.05, -0.56, -1.24], "O244": [-0.56, 0.83, 3.53], "O256": [0.93, -1.53, 3.3], "O228": [0.36, 3.16, 2.13], "Al134": [0.91, 1.82, 3.29], "O252": [-1.89, -1.89, 2.84], "In87": [-1.39, 3.74, 0.72], "H257": [3.1, 2.42, 1.45], "In70": [2.52, -1.38, -3.1], "Al136": [3.17, 0.17, 3.36], "In88": [1.69, -4.41, -0.2], "H100": [-0.1, -4.63, -1.35], "O89": [3.18, 3.38, 1.33], "O92": [-2.81, -4.12, 0.84], "In81": [4.51, -2.48, 0.59], "In71": [-1.42, -5.33, -2.58], "As60": [-2.8, -3.64, -4.16], "As76": [-3.04, 5.34], "Al192": [-4.36, 3.91, 2.23], "Al185": [-2.31, -5.59, 1.75], "O167": [-3.43, 5.4, 2.19], "In84": [-4.6, -4.97, -0.02], "As63": [0.12, 5.52, -4.25], "As75": [6.07, -3.44, -1.38], "O96": [-5.77, -4.86, 1.95]}}, {"charge": "+1", "net_spin_moment_mu_B": 1, "atoms": [{"atom": "H257", "bonds_angstrom": {"O97": 0.962}, "iao_charge": 0.37}, {"atom": "In70", "bonds_angstrom": {"As61": 2.625, "As64": 2.661, "As79": 2.668}, "bond_angles_degrees": [102.1, 104.5, 114.7], "iao_charge": 0.21, "iao_charge_in_the_clean_stack": 0.26}, {"atom": "As77", "bonds_angstrom": {"In69": 2.668, "In87": 2.672, "In72": 2.676}, "bond_angles_degrees": [98.6, 101.2, 107.5], "iao_charge": -0.3, "iao_charge_in_the_clean_stack": -0.25}, {"atom": "In86", "bonds_angstrom": {"O98": 2.129, "O89": 2.173, "O215": 2.308, "In65": 3.177}, "bond_angles_degrees": [70.5, 87.7, 93.8, 113.3, 119.1, 150.8], "iao_charge": 0.75, "iao_charge_in_the_clean_stack": 0.82}, {"atom": "In84", "bonds_angstrom": {"O92": 2.116, "O167": 2.273, "As76": 2.541, "As75": 2.613}, "bond_angles_degrees": [75.5, 94.8, 100.9, 110.7, 119.9, 141.3], "iao_charge": 0.74}, {"atom": "O96", "bonds_angstrom": {"Al113": 1.747, "Al120": 1.777, "In81": 2.183}, "bond_angles_degrees": [94.5, 125.3, 130.8], "iao_charge": -0.9, "iao_charge_in_the_clean_stack": -0.9}, {"atom": "O97", "bonds_angstrom": {"H257": 0.962, "Al214": 1.761, "In85": 2.186}, "bond_angles_degrees": [102.8, 123.9, 131.4], "iao_charge": -0.82, "iao_charge_in_the_clean_stack": -0.9}, {"atom": "O198", "bonds_angstrom": {"Al142": 1.738, "Al217": 1.782, "Al156": 2.01}, "bond_angles_degrees": [93.0, 107.5, 129.2], "iao_charge": -0.89, "iao_charge_in_the_clean_stack": -0.89}], "new_bonds_angstrom": {"In65–In86": 3.18, "In86–O89": 2.17, "In86–O215": 2.31, "O97–H257": 0.96, "Al151–O227": 2.09, "Al156–O198": 2.01, "O186–Al255": 2.22}, "broken_bonds_angstrom": {"As77–In86": 3.34, "In84–O96": 3.27, "In86–O97": 3.66, "O198–Al232": 2.85}, "largest_move_of_a_host_atom_angstrom": {"within 5 Å": 1.76}, "hirshfeld_spins": {"In70": 0.26, "In86": 0.14, "In65": 0.1, "As61": 0.07}, "hyperfine_couplings_MHz": [{"atom": "In86", "isotope": "In-115", "isotropic": 2676.4, "principal_values": [2654.9, 2658.4, 2715.7]}, {"atom": "In70", "isotope": "In-115", "isotropic": 1350.8, "principal_values": [1263.5, 1272.8, 1516.2]}, {"atom": "In65", "isotope": "In-115", "isotropic": -85.2, "principal_values": [-122.3, -110.0, -23.3]}, {"atom": "As57", "isotope": "As-75", "isotropic": 90.1, "principal_values": [77.3, 78.0, 115.0]}], "localised_orbitals": [{"eV": -0.02, "spin": "up", "filling": 1.0, "share_on_the_near_atoms": 0.38, "largest_shares": {"In70": 0.2, "In86": 0.11, "In65": 0.08, "As61": 0.06}}, {"eV": 0.64, "spin": "down", "filling": 0.0, "share_on_the_near_atoms": 0.38, "largest_shares": {"In70": 0.19, "In86": 0.12, "In65": 0.12, "As61": 0.05}}], "included_correction_for_periodic_images_eV": 0.07}, {"charge": "0", "net_spin_moment_mu_B": 0, "atoms": [{"atom": "H257", "bonds_angstrom": {"O97": 0.963}, "iao_charge": 0.38}, {"atom": "As77", "bonds_angstrom": {"In87": 2.663, "In69": 2.667, "In72": 2.673}, "bond_angles_degrees": [98.9, 101.8, 106.9], "iao_charge": -0.31, "iao_charge_in_the_clean_stack": -0.25}, {"atom": "In86", "bonds_angstrom": {"O98": 2.161, "O89": 2.189, "O215": 2.316, "In65": 3.118}, "bond_angles_degrees": [70.1, 87.9, 92.9, 121.1, 122.2, 142.4], "iao_charge": 0.68, "iao_charge_in_the_clean_stack": 0.82}, {"atom": "In84", "bonds_angstrom": {"O92": 2.118, "O167": 2.302, "As76": 2.537, "As75": 2.613}, "bond_angles_degrees": [75.2, 95.1, 101.2, 111.7, 119.5, 141.0]}, {"atom": "O96", "bonds_angstrom": {"Al113": 1.747, "Al120": 1.774, "In81": 2.189}, "bond_angles_degrees": [94.5, 125.4, 131.2], "iao_charge": -0.91, "iao_charge_in_the_clean_stack": -0.9}, {"atom": "O97", "bonds_angstrom": {"H257": 0.963, "Al214": 1.757, "In85": 2.188}, "bond_angles_degrees": [103.7, 123.9, 131.6], "iao_charge": -0.82, "iao_charge_in_the_clean_stack": -0.9}, {"atom": "O198", "bonds_angstrom": {"Al142": 1.737, "Al217": 1.783, "Al156": 2.015}, "bond_angles_degrees": [92.9, 107.3, 129.7], "iao_charge": -0.9, "iao_charge_in_the_clean_stack": -0.89}, {"atom": "Al232", "bonds_angstrom": {"O150": 1.825, "O141": 1.862, "O125": 1.885, "O218": 1.945, "O129": 2.079}, "iao_charge": 1.32}], "new_bonds_angstrom": {"In65–In70": 2.97, "In65–In86": 3.12, "In81–O96": 2.19, "In86–O89": 2.19, "In86–O215": 2.32, "O97–H257": 0.96, "Al151–O227": 2.09, "Al156–O198": 2.01, "O186–Al255": 2.2}, "broken_bonds_angstrom": {"As77–In86": 3.44, "In84–O96": 3.28, "In86–O97": 3.72, "O198–Al232": 2.85}, "largest_move_of_a_host_atom_angstrom": {"within 5 Å": 1.84, "beyond": 1.11}, "localised_orbitals": [{"eV": 0.04, "spin": "both", "filling": 1.0, "share_on_the_near_atoms": 0.36, "largest_shares": {"In86": 0.15, "In70": 0.12, "In65": 0.08, "As61": 0.05}}], "included_correction_for_periodic_images_eV": -0.04}, {"charge": "−1", "net_spin_moment_mu_B": 1, "atoms": [{"atom": "H257", "bonds_angstrom": {"O97": 0.963}, "iao_charge": 0.38}, {"atom": "In81", "bonds_angstrom": {"O91": 2.123, "O93": 2.227, "As75": 2.655}, "bond_angles_degrees": [93.6, 101.5, 112.0], "iao_charge": 0.66, "iao_charge_in_the_clean_stack": 0.87}, {"atom": "As77", "bonds_angstrom": {"In87": 2.651, "In69": 2.658, "In72": 2.664}, "bond_angles_degrees": [99.8, 101.5, 106.3], "iao_charge": -0.32, "iao_charge_in_the_clean_stack": -0.25}, {"atom": "In86", "bonds_angstrom": {"O98": 2.164, "O89": 2.208, "O215": 2.284, "In65": 3.143}, "bond_angles_degrees": [70.9, 88.3, 92.2, 119.4, 126.7, 141.6], "iao_charge_in_the_clean_stack": 0.82}, {"atom": "O97", "bonds_angstrom": {"H257": 0.963, "Al214": 1.755, "In85": 2.21}, "bond_angles_degrees": [102.8, 123.5, 132.9], "iao_charge": -0.82, "iao_charge_in_the_clean_stack": -0.9}, {"atom": "O198", "bonds_angstrom": {"Al142": 1.734, "Al217": 1.781, "Al156": 2.014}, "bond_angles_degrees": [93.0, 107.5, 129.6], "iao_charge": -0.9, "iao_charge_in_the_clean_stack": -0.89}, {"atom": "Al232", "bonds_angstrom": {"O150": 1.82, "O141": 1.859, "O125": 1.89, "O218": 1.945, "O129": 2.1}, "iao_charge": 1.32}], "new_bonds_angstrom": {"In65–In70": 2.99, "In65–In86": 3.14, "In86–O89": 2.21, "O97–H257": 0.96, "Al151–O227": 2.14, "Al156–O198": 2.01, "O186–Al255": 2.19}, "broken_bonds_angstrom": {"As77–In86": 3.64, "In86–O97": 3.78, "O198–Al232": 2.85}, "largest_move_of_a_host_atom_angstrom": {"within 5 Å": 1.91, "beyond": 0.56}, "hirshfeld_spins": {"In81": 0.41, "As75": 0.15}, "hyperfine_couplings_MHz": [{"atom": "In81", "isotope": "In-115", "isotropic": 4715.8, "principal_values": [4612.4, 4623.5, 4911.6]}, {"atom": "In65", "isotope": "In-115", "isotropic": 634.9, "principal_values": [626.2, 631.2, 647.4]}, {"atom": "As75", "isotope": "As-75", "isotropic": 172.4, "principal_values": [113.9, 115.9, 287.4]}, {"atom": "In86", "isotope": "In-115", "isotropic": -119.0, "principal_values": [-128.8, -123.4, -104.9]}], "localised_orbitals": [{"eV": 0.14, "spin": "up", "filling": 1.0, "share_on_the_near_atoms": 0.41, "largest_shares": {"In70": 0.11, "In65": 0.09, "In86": 0.08, "As61": 0.07}}, {"eV": 0.21, "spin": "down", "filling": 1.0, "share_on_the_near_atoms": 0.44, "largest_shares": {"In86": 0.14, "In70": 0.13, "In65": 0.08, "As61": 0.06}}, {"eV": 0.37, "spin": "up", "filling": 1.0, "share_on_the_near_atoms": 0.44, "largest_shares": {"In81": 0.21, "As75": 0.11, "In86": 0.08, "As76": 0.05}}, {"eV": 1.27, "spin": "down", "filling": 0.0, "share_on_the_near_atoms": 0.41, "largest_shares": {"In81": 0.2, "As75": 0.08, "In65": 0.07, "As62": 0.04}}], "included_correction_for_periodic_images_eV": 0.01}, {"charge": "−2", "net_spin_moment_mu_B": 0, "atoms": [{"atom": "H257", "bonds_angstrom": {"O97": 0.963}, "iao_charge": 0.37}, {"atom": "As77", "bonds_angstrom": {"In87": 2.639, "In69": 2.651, "In72": 2.664}, "bond_angles_degrees": [100.1, 101.6, 106.5], "iao_charge": -0.33, "iao_charge_in_the_clean_stack": -0.25}, {"atom": "In86", "bonds_angstrom": {"O98": 2.177, "O89": 2.242, "O215": 2.268, "In65": 3.117}, "bond_angles_degrees": [71.5, 88.7, 91.2, 116.0, 131.5, 141.6], "iao_charge_in_the_clean_stack": 0.82}, {"atom": "In81", "bonds_angstrom": {"O91": 2.2, "As75": 2.786}, "bond_angles_degrees": [84.8], "iao_charge": 0.44, "iao_charge_in_the_clean_stack": 0.87}, {"atom": "O93", "bonds_angstrom": {"Al194": 1.716, "Al120": 1.723}, "bond_angles_degrees": [119.5], "iao_charge": -0.94, "iao_charge_in_the_clean_stack": -0.89}, {"atom": "In84", "bonds_angstrom": {"O92": 2.11, "As75": 2.581, "As76": 2.737}, "bond_angles_degrees": [87.5, 92.0, 100.2, 109.0, 121.8, 145.8], "iao_charge": 0.8}, {"atom": "O167", "bonds_angstrom": {"Al185": 1.728, "Al192": 1.756}, "bond_angles_degrees": [151.8], "iao_charge": -0.93, "iao_charge_in_the_clean_stack": -0.9}, {"atom": "O97", "bonds_angstrom": {"H257": 0.963, "Al214": 1.757, "In85": 2.224}, "bond_angles_degrees": [103.1, 122.9, 133.1], "iao_charge": -0.82, "iao_charge_in_the_clean_stack": -0.9}], "new_bonds_angstrom": {"In65–In70": 3.03, "In65–In86": 3.12, "In86–O89": 2.24, "In86–O215": 2.27, "O97–H257": 0.96, "Al151–O227": 2.16, "Al156–O198": 2.01, "O186–Al255": 2.15, "Al224–O235": 2.07}, "broken_bonds_angstrom": {"As77–In86": 3.78, "In81–O93": 2.71, "In84–O167": 2.66, "In86–O97": 3.78, "O140–Al224": 3.09, "Al192–O212": 2.63, "O198–Al232": 2.89}, "largest_move_of_a_host_atom_angstrom": {"within 5 Å": 2.01, "beyond": 0.8}, "included_correction_for_periodic_images_eV": 0.16}], "hydrogen's_vibrations_in_r²SCAN": {"charge": "+2", "stretches_with_only_that_bond's_atoms_moving_per_cm": [{"bond": "O89–H257", "length_angstrom": 0.978, "with_H": {"harmonic": 3497, "anharmonic_fundamental": 3261}, "with_D": {"harmonic": 2546, "anharmonic_fundamental": 2421}}], "harmonic_modes_of_its_H_with_all_other_atoms_held_per_cm": [621, 1018, 3402], "their_zero_point_energy_eV": {"H": 0.312, "D": 0.221}}, "higher_forms_with_the_passivant": {"charge +3": {"r²SCAN": [{"eV_higher": 0.38, "net_spin_moment_mu_B": 1, "new_bonds_angstrom": {"In65–In70": 3.22, "In71–H100": 1.95, "As79–In81": 2.63, "As79–In86": 2.61, "In81–O215": 2.43, "In87–O167": 2.47, "In87–O228": 2.27, "O98–H257": 1.05, "Al116–O129": 1.95, "Al134–O172": 2.02, "Al136–O189": 2.07, "O137–Al200": 2.06}, "broken_bonds_angstrom": {"In71–As79": 5.51, "As79–In85": 4.59, "In84–O167": 3.32, "O98–Al214": 3.05, "O129–Al232": 2.91, "Al179–O189": 2.74}}, {"eV_higher": 0.57, "net_spin_moment_mu_B": 1, "new_bonds_angstrom": {"In65–In70": 3.19, "In71–H100": 1.99, "As79–In81": 2.69, "As79–In86": 2.68, "In87–O228": 2.25, "Al116–O129": 1.95, "Al134–O172": 2.16, "Al136–O189": 1.83, "O137–Al200": 2.14, "O180–Al240": 2.21, "O215–H257": 0.97}, "broken_bonds_angstrom": {"In71–As79": 5.68, "As79–In85": 4.8, "O98–Al214": 2.91, "O129–Al232": 2.99, "Al136–O256": 2.93, "Al179–O189": 2.83}}]}, "charge +2": {"HSE06": [{"eV_higher": 0.51, "net_spin_moment_mu_B": 0, "new_bonds_angstrom": {"In65–In86": 3.2, "O97–H257": 0.96, "Al151–O227": 2.09, "Al156–O198": 2.01, "O186–Al255": 2.27}, "broken_bonds_angstrom": {"As77–In86": 3.37, "In84–O96": 3.24, "In86–O97": 3.69, "O198–Al232": 2.85}}, {"eV_higher": 1.79, "net_spin_moment_mu_B": 0, "new_bonds_angstrom": {"In65–H257": 2.03, "In70–H257": 2.03, "In81–O215": 2.27, "In86–O228": 2.16, "O104–Al226": 2.1, "Al116–O129": 1.97, "Al134–O172": 1.98, "Al136–O189": 2.04, "O137–Al200": 2.11, "Al151–O227": 2.11, "O180–Al240": 2.08}, "broken_bonds_angstrom": {"In84–O167": 2.96, "O98–Al214": 2.65, "O129–Al232": 2.96, "Al179–O189": 2.82}}], "r²SCAN": [{"eV_higher": 0.37, "net_spin_moment_mu_B": 0, "new_bonds_angstrom": {"In65–In70": 2.86, "In71–H100": 1.92, "As79–In81": 2.62, "As79–In86": 2.63, "Al116–O129": 1.95, "Al136–O189": 1.87, "O215–H257": 1.0}, "broken_bonds_angstrom": {"In71–As79": 5.39, "As79–In85": 4.69, "O98–Al214": 2.89, "O129–Al232": 3.03, "Al136–O256": 3.26, "Al179–O189": 2.72}}, {"eV_higher": 0.41, "net_spin_moment_mu_B": 0, "new_bonds_angstrom": {"In65–In70": 2.85, "In71–H100": 1.94, "As79–In81": 2.62, "As79–In86": 2.6, "In81–O215": 2.45, "In87–O228": 2.27, "O98–H257": 1.05, "Al116–O129": 1.96, "Al134–O172": 2.01, "Al136–O189": 2.03, "O137–Al200": 2.06}, "broken_bonds_angstrom": {"In71–As79": 5.41, "As79–In85": 4.5, "In84–O167": 3.24, "O98–Al214": 3.07, "O129–Al232": 2.92, "Al179–O189": 2.75}}, {"eV_higher": 0.65, "net_spin_moment_mu_B": 0, "new_bonds_angstrom": {"In65–In86": 3.19, "In81–O96": 2.19, "In86–O215": 2.3, "O97–H257": 0.97, "Al151–O227": 2.11, "Al156–O198": 2.01}, "broken_bonds_angstrom": {"As77–In86": 3.3, "In84–O96": 3.21, "In86–O97": 3.66, "O198–Al232": 2.82}}, {"eV_higher": 1.74, "net_spin_moment_mu_B": 0, "new_bonds_angstrom": {"In65–H257": 2.02, "In70–H257": 2.02, "In81–O215": 2.27, "In86–O228": 2.19, "O104–Al226": 2.08, "Al116–O129": 1.97, "Al134–O172": 1.97, "Al136–O189": 2.03, "O137–Al200": 2.09, "Al151–O227": 2.11, "O180–Al240": 2.07}, "broken_bonds_angstrom": {"In84–O167": 3.02, "O98–Al214": 2.66, "O129–Al232": 2.95, "Al179–O189": 2.82, "Al192–O212": 2.53}}, {"eV_higher": 1.9, "net_spin_moment_mu_B": 0, "new_bonds_angstrom": {"In81–O96": 2.19, "In86–H257": 1.75}, "broken_bonds_angstrom": {"In84–O96": 3.3}}, {"net_spin_moment_mu_B": 0, "new_bonds_angstrom": {"In81–O215": 2.34, "In86–H257": 1.78, "Al116–O129": 1.97, "Al151–O227": 2.11}, "broken_bonds_angstrom": {"O129–Al232": 2.96}}]}, "charge +1": {"HSE06": [{"eV_higher": 1.25, "net_spin_moment_mu_B": 1, "new_bonds_angstrom": {"In65–H257": 2.0, "In70–H257": 2.05, "In81–O215": 2.42, "In86–O228": 2.15, "Al116–O129": 1.96, "Al134–O172": 2.02, "Al136–O189": 1.83, "O137–Al200": 2.12, "O148–Al191": 2.1, "Al151–O227": 2.08, "O167–Al204": 2.05, "O180–Al240": 1.97}, "broken_bonds_angstrom": {"In84–O167": 3.56, "In85–O92": 2.93, "O98–Al214": 2.77, "O129–Al232": 3.04, "Al136–O180": 2.29, "Al136–O256": 2.82, "Al179–O189": 2.82, "Al192–O212": 2.7}}], "r²SCAN": [{"eV_higher": 1.07, "net_spin_moment_mu_B": 1, "new_bonds_angstrom": {"In65–H257": 1.99, "In70–H257": 2.04, "In81–O215": 2.39, "In86–O228": 2.17, "O104–Al226": 2.11, "Al116–O129": 1.97, "Al134–O172": 2.0, "Al136–O189": 1.84, "O137–Al200": 2.13, "O148–Al191": 2.09, "Al151–O227": 2.06, "O167–Al204": 2.08, "O180–Al240": 1.99}, "broken_bonds_angstrom": {"In84–O167": 3.53, "In85–O92": 2.55, "O98–Al214": 2.8, "O129–Al232": 3.02, "Al136–O256": 2.8, "Al179–O189": 2.85, "Al192–O212": 2.7}}, {"eV_higher": 1.11, "net_spin_moment_mu_B": 1, "new_bonds_angstrom": {"In65–H257": 1.97, "In70–H257": 2.01, "In81–O215": 2.27, "O104–Al226": 2.07, "Al116–O129": 1.96, "Al134–O172": 1.95, "Al136–O189": 2.0, "O137–Al200": 2.07, "Al151–O227": 2.05, "O167–Al204": 2.04, "O180–Al240": 2.04}, "broken_bonds_angstrom": {"In84–O167": 3.55, "In85–O92": 2.55, "O98–Al214": 2.67, "O129–Al232": 2.97, "Al179–O189": 2.81, "Al192–O212": 2.71}}, {"net_spin_moment_mu_B": 1, "new_bonds_angstrom": {"In65–H257": 1.99, "In70–H257": 2.03, "In81–O215": 2.37, "In86–O228": 2.22, "O104–Al226": 2.09, "Al116–O129": 2.0, "Al134–O172": 1.97, "Al136–O189": 1.99, "O137–Al200": 2.15, "Al151–O227": 2.23, "O180–Al240": 2.09}, "broken_bonds_angstrom": {"In84–O167": 3.17, "O98–Al214": 2.67, "O129–Al232": 2.92, "Al179–O189": 2.81, "Al192–O212": 2.56}}, {"eV_higher": 1.58, "net_spin_moment_mu_B": 1, "new_bonds_angstrom": {"In86–H257": 1.75}}]}, "charge 0": {"HSE06": [{"eV_higher": 1.21, "net_spin_moment_mu_B": 0, "new_bonds_angstrom": {"In65–In70": 3.03, "In81–O215": 2.46, "In81–H257": 1.74, "In86–O228": 2.16, "O104–Al226": 2.16, "Al116–O129": 1.97, "Al134–O172": 2.02, "Al136–O189": 1.84, "O137–Al200": 2.15, "O148–Al191": 2.1, "Al151–O227": 2.06, "O167–Al204": 2.02, "O180–Al240": 1.97}, "broken_bonds_angstrom": {"In84–O167": 3.59, "In85–O92": 3.12, "O98–Al214": 2.75, "O129–Al232": 3.02, "Al136–O180": 2.3, "Al136–O256": 2.75, "Al179–O189": 2.83, "Al192–O212": 2.7}}], "r²SCAN": [{"net_spin_moment_mu_B": 0, "new_bonds_angstrom": {"In65–In70": 3.02, "In81–O215": 2.35, "In81–H257": 1.75, "In86–O228": 2.2, "O104–Al226": 2.09, "Al116–O129": 1.99, "Al134–O172": 1.96, "Al136–O189": 1.97, "O137–Al200": 2.1, "Al151–O227": 2.08, "O167–Al204": 2.03, "O180–Al240": 2.03}, "broken_bonds_angstrom": {"In84–O167": 3.59, "In85–O92": 3.01, "O98–Al214": 2.65, "O129–Al232": 2.95, "Al179–O189": 2.79, "Al192–O212": 2.7}}, {"eV_higher": 1.24, "net_spin_moment_mu_B": 0, "new_bonds_angstrom": {"In65–H257": 1.92, "In70–H257": 2.13, "In86–O228": 2.16, "O104–Al226": 2.16, "Al116–O129": 1.96, "Al134–O172": 2.13, "Al136–O189": 1.81, "O137–Al200": 2.03, "O148–Al191": 2.07, "Al151–O227": 1.96, "O167–Al204": 2.02, "O180–Al240": 1.94}, "broken_bonds_angstrom": {"In81–O93": 3.97, "In84–O167": 3.61, "O98–Al214": 3.01, "O129–Al232": 3.1, "Al136–O180": 2.61, "Al136–O256": 3.24, "O140–Al176": 2.39, "Al179–O189": 2.81, "Al192–O212": 2.85}}, {"eV_higher": 1.32, "net_spin_moment_mu_B": 0, "new_bonds_angstrom": {"In81–H257": 1.75, "Al156–O198": 1.96, "Al174–O177": 2.13, "O186–Al255": 2.23, "Al224–O235": 2.1}, "broken_bonds_angstrom": {"O140–Al224": 3.06, "Al156–O177": 2.81, "O198–Al232": 2.9}}, {"eV_higher": 1.4, "net_spin_moment_mu_B": 0, "new_bonds_angstrom": {"In65–H257": 1.74, "In70–In86": 2.97, "In81–O96": 2.21, "Al151–O227": 2.21}, "broken_bonds_angstrom": {"In84–O96": 3.18}}, {"eV_higher": 1.43, "net_spin_moment_mu_B": 0, "new_bonds_angstrom": {"In70–In86": 3.02, "In81–H257": 1.73}}, {"eV_higher": 1.67, "net_spin_moment_mu_B": 0, "new_bonds_angstrom": {"In65–H257": 1.76}}]}, "charge −1": {"HSE06": [{"eV_higher": 1.28, "net_spin_moment_mu_B": 1, "new_bonds_angstrom": {"In81–H257": 1.74, "Al151–O227": 2.24, "Al156–O198": 1.97, "Al174–O177": 2.15, "O186–Al255": 2.19, "Al224–O235": 2.09}, "broken_bonds_angstrom": {"O140–Al224": 3.07, "Al156–O177": 2.8, "O198–Al232": 2.91}}, {"eV_higher": 1.45, "net_spin_moment_mu_B": 1, "new_bonds_angstrom": {"In65–In86": 3.11, "In70–H257": 1.8, "Al156–O198": 1.96, "Al174–O177": 2.15, "Al224–O235": 2.05}, "broken_bonds_angstrom": {"O140–Al224": 3.09, "Al156–O177": 2.8, "O198–Al232": 2.91}}], "r²SCAN": [{"eV_higher": 1.16, "net_spin_moment_mu_B": 1, "new_bonds_angstrom": {"In70–In86": 3.05, "In81–H257": 1.74, "Al151–O227": 2.21, "Al156–O198": 1.97, "Al174–O177": 2.17, "Al224–O235": 2.08}, "broken_bonds_angstrom": {"O140–Al224": 3.04, "Al156–O177": 2.77, "O198–Al232": 2.88}}, {"eV_higher": 1.19, "net_spin_moment_mu_B": 1, "new_bonds_angstrom": {"In65–In70": 3.26, "In81–H257": 1.74, "Al151–O227": 2.22, "Al156–O198": 1.97, "Al174–O177": 2.12, "O186–Al255": 2.21, "Al224–O235": 2.09}, "broken_bonds_angstrom": {"O140–Al224": 3.06, "Al156–O177": 2.82, "O198–Al232": 2.9}}, {"eV_higher": 1.33, "net_spin_moment_mu_B": 1, "new_bonds_angstrom": {"In65–In86": 3.11, "In65–H257": 2.13, "In70–H257": 1.81, "Al156–O198": 1.96, "Al174–O177": 2.12, "O186–Al255": 2.21, "Al224–O235": 2.06}, "broken_bonds_angstrom": {"O140–Al224": 3.08, "Al156–O177": 2.82, "O198–Al232": 2.9}}, {"net_spin_moment_mu_B": 1, "new_bonds_angstrom": {"In65–In86": 3.11, "In81–H257": 1.74, "In86–O89": 2.23, "In86–O215": 2.44, "Al151–O227": 2.09, "Al156–O198": 1.97, "Al174–O177": 2.15, "O186–Al255": 2.23, "Al224–O235": 2.11}, "broken_bonds_angstrom": {"As77–In86": 3.3, "In86–O97": 3.48, "O140–Al224": 3.04, "Al156–O177": 2.8, "O198–Al232": 2.88}}]}, "charge −2": {"HSE06": [{"eV_higher": 0.05, "net_spin_moment_mu_B": 0, "new_bonds_angstrom": {"In65–In70": 3.03, "In65–In86": 3.13, "In86–O89": 2.25, "In86–O215": 2.27, "O97–H257": 0.96, "Al156–O198": 2.02, "O186–Al255": 2.19}, "broken_bonds_angstrom": {"As77–In86": 3.69, "In84–O167": 2.81, "In86–O97": 3.83, "Al192–O212": 2.63, "O198–Al232": 2.85}}], "r²SCAN": [{"eV_higher": 0.77, "net_spin_moment_mu_B": 0, "new_bonds_angstrom": {"In70–In86": 2.92, "In81–In86": 3.03, "O186–Al255": 2.21, "O215–H257": 1.01}, "broken_bonds_angstrom": {"As77–In86": 3.41, "In84–O167": 2.78, "Al192–O212": 2.64}}, {"eV_higher": 1.0, "net_spin_moment_mu_B": 0, "new_bonds_angstrom": {"In70–In86": 2.84, "In81–In86": 2.9, "O186–Al255": 2.2}, "broken_bonds_angstrom": {"As77–In86": 3.79, "In84–O167": 2.88, "In86–O98": 2.75, "O98–Al214": 2.7, "Al192–O212": 2.64}}, {"net_spin_moment_mu_B": 0, "new_bonds_angstrom": {"In65–In70": 2.99, "In65–In86": 3.06, "In81–H257": 1.74, "In86–O89": 2.24, "In86–O215": 2.42, "Al151–O227": 2.1, "Al156–O198": 1.97, "Al174–O177": 2.14, "O186–Al255": 2.21, "Al224–O235": 2.09}, "broken_bonds_angstrom": {"As77–In86": 3.42, "In86–O97": 3.55, "O140–Al224": 3.06, "Al156–O177": 2.8, "O198–Al232": 2.88}}, {"eV_higher": 1.25, "net_spin_moment_mu_B": 0, "new_bonds_angstrom": {"In65–In70": 2.98, "In65–In86": 3.03, "In81–H257": 1.74, "Al151–O227": 2.23, "Al156–O198": 1.97, "Al174–O177": 2.11, "Al224–O235": 2.08}, "broken_bonds_angstrom": {"O140–Al224": 3.09, "Al156–O177": 2.84, "O198–Al232": 2.9}}, {"net_spin_moment_mu_B": 0, "new_bonds_angstrom": {"In65–In86": 3.16, "In70–H257": 1.77, "In81–In86": 2.96, "Al156–O198": 1.96, "Al174–O177": 2.11, "Al224–O235": 2.07}, "broken_bonds_angstrom": {"As77–In86": 3.57, "In84–O167": 2.91, "O140–Al224": 3.1, "Al156–O177": 2.82, "Al192–O212": 2.63, "O198–Al232": 2.9}}, {"eV_higher": 1.35, "net_spin_moment_mu_B": 0, "new_bonds_angstrom": {"In65–In70": 3.08, "In70–In86": 2.91, "In81–H257": 1.73}}, {"eV_higher": 1.48, "net_spin_moment_mu_B": 0, "new_bonds_angstrom": {"In65–H257": 1.75, "In70–In86": 2.92, "In81–In86": 3.0}, "broken_bonds_angstrom": {"As77–In86": 3.48, "In84–O167": 2.94, "Al192–O212": 2.65}}]}}, "charges_tried_and_not_held_with_the_passivant": {"HSE06": {"+4": "the charge or a change of bonds went elsewhere in the stack"}, "r²SCAN": {"+4": "the charge or a change of bonds went elsewhere in the stack", "−3": "an electron lay in the stack's own empty states, wholly or in part", "−4": "an electron lay in the stack's own empty states, wholly or in part"}}, "run_times": ["r²SCAN relaxation in our DFT code, 31 runs (255 to 256 atoms): 126 to 2,013 s each on 16 vCPUs (AMD EPYC, AMD EPYC 9755, Intel Xeon).", "search of the defect's forms with the learned potential PET-MAD, 6 runs (255 to 257 atoms): 209 to 512 s each on 16 vCPUs (AMD EPYC, Intel Xeon).", "r²SCAN single point with a search for lower states in our DFT code (256 atoms): 169 s on 32 vCPUs (Intel Xeon).", "r²SCAN rough single points on the proposed forms in our DFT code, 20 runs (255 to 257 atoms): 41 to 514 s each on 16 vCPUs (AMD EPYC, AMD EPYC 9755, Intel Xeon, Intel Xeon 6975P-C).", "r²SCAN relaxation in our DFT code, 147 runs (255 to 257 atoms): 13 to 50 s each on one H100.", "relaxations with a learned potential, and not DFT, 29 runs (255 to 257 atoms): 3 to 21 s each on one shared H100.", "r²SCAN single point with a search for lower states in our DFT code, 25 runs (255 to 257 atoms): 14 to 23 s each on one H100.", "HSE06 relaxation in our DFT code, 40 runs (255 to 257 atoms): 19 to 74 s each on one H100.", "HSE06 single point with a search for lower states in our DFT code (256 atoms): 52 s on one H200.", "HSE06 single point with a search for lower states in our DFT code, 27 runs (255 to 257 atoms): 49 to 98 s each on one H100.", "HISS single point with a search for lower states in our DFT code, 13 runs (255 to 256 atoms): 63 to 75 s each on one H100.", "HISS single point with a search for lower states in our DFT code (256 atoms): 79 s on one H200.", "TASK single point with a search for lower states in our DFT code, 13 runs (255 to 256 atoms): 14 to 23 s each on one H100.", "TASK single point with a search for lower states in our DFT code (256 atoms): 122 s on 32 vCPUs (AMD EPYC).", "r²SCAN displacements of hydrogen in our DFT code (256 atoms): 1,349 s on 16 vCPUs (AMD EPYC 9755)."]}